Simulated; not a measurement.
{"material": "amorphous Ta₀.₈Hf₀.₂O₂.₄ on monolayer WSe₂", "family": "amorphous insulators on monolayer channels", "design": {"channel": "WSe2", "host": "Ta", "guest": "Hf", "share": 0.2, "nitrogen": 0}, "what": "one periodic stack of amorphous Ta₀.₈Hf₀.₂O₂.₄ and monolayer WSe₂, with two interfaces", "formula": "Hf7Ta28W12H8O88Se24", "method": "A stack is periodic, with one perfect trigonal prismatic sheet of 12 formula units between the two faces of a film of the insulator. The film was melted and quenched alone by the learned potential PET-MAD, with every mass set to 25 u, and four hydrogens on each face, which extra anions balance (two H₂O in an oxide). Restraints kept it within 21 Å, the anions apart, and each hydrogen on an anion near its face. That potential, with D3's dispersion, laid the sheet on the film and set the stack's height. Then r²SCAN+rVV10 relaxed its atoms for up to about eight steps at Γ, and r²SCAN at one other k-point lined up the sheet and the film's middle by the potentials at their atoms. The insulator's edges are medians over 6 cells of the glass alone, which PET-MAD quenched and r²SCAN relaxed. They are from PBE0 with 1/ε∞ of exact exchange, in one snapshot of PET-MAD's zero-point and 300 K vibrations. The sheet is cut from the 2H crystal, as r²SCAN+rVV10 relaxes that. Its edges are the free sheet's in HSE06, each moved as spin–orbit coupling moves r²SCAN's. The code is our DFT code, but for the crystal, the spin–orbit shifts and the glass's ε∞, which are VASP's.", "check_against_measurements": {"summary": "This method failed its check, against 20 barriers for holes by photoemission on MoS₂ and WS₂ of one or more layers. A change of insulator was 1.31 eV off (root mean square), where 0.5 was allowed and predicting no change gives 1.28. The values were 1.0 eV off, and the worst, one each of TiO₂ and ZnO, 2.5 eV. Three changes of channel on silica were 0.95 eV off, against 0.57. Six conduction edges by internal photoemission were from 0.4 eV too low to 1.4 eV too high. These figures are from before hydrogen was tethered to the anions in the melt. The channel's gap, which the barrier for electrons subtracts, is unchecked, as are the density, the permittivity and the bonds.", "properties": {}}, "caveats": ["The barriers rest on the dipoles of the film's faces, which the potential and the assumed amount of hydrogen set, and the standard errors leave that out. The potential feels no long-range field, and nothing keeps a film unpolarised. So a stack's barriers are for the film's middle, between faces whose own can differ by 2 eV. An insulator that is grown on a sheet may meet it quite differently, and its screening of the sheet's gap isn't included.", "A stack has a gap if r²SCAN gives it over 0.3 eV at its one k-point. The others are averaged in, and the mean is unsound if they are the majority.", "By our own rule, a cell is partly crystallised if its cations' strongest Bragg peak is over half a perfect crystal's. Glassy ones have 0.15 to 0.4 of it, and some lie between.", "The hybrid's gaps of these glasses can miss those of real films by about 2 eV either way. Silica's is 9.9 eV against a measured 8.9 (Afanas'ev and Stesmans, 2000).", "The quick quench leaves defects in some films, such as molecules of water, or silicon with under four anions."], "this_stack": {"electron_barrier_ev": 0.712, "hole_barrier_ev": 3.283, "r2scan_gap_at_one_k_point_ev": 2.08}, "mean_of_all_stacks": {"electron_barrier_ev": 0.631, "hole_barrier_ev": 3.361, "percent_with_a_gap": 100.0}, "partly_crystallised": false, "strongest_bragg_peak_of_the_cations": 0.218, "closest_pair_across_without_hydrogen": {"atoms": "Se–O", "angstrom": 3.05}, "hydrogens_on_no_anion": 0, "quench_ps": 14.1, "structure_from_learned_potential": {"lattice_angstrom": [[11.424, 0.0, 0.0], [-5.712, 9.894, 0.0], [0.0, 0.0, 27.155]], "sites_fractional": [["W", 0.1507, 0.6455, 0.0548], ["Se", 0.817, 0.3114, 0.9944], ["Se", 0.8182, 0.3132, 0.1161], ["W", 0.3177, 0.9788, 0.0547], ["Se", 0.9844, 0.6453, 0.9933], ["Se", 0.9837, 0.6456, 0.1156], ["W", 0.1491, 0.1441, 0.0535], ["Se", 0.8172, 0.8123, 0.9933], ["Se", 0.8176, 0.8112, 0.116], ["W", 0.3166, 0.4784, 0.0541], ["Se", 0.9827, 0.1452, 0.993], ["Se", 0.9854, 0.1459, 0.1159], ["W", 0.4837, 0.8113, 0.0552], ["Se", 0.1505, 0.4791, 0.9932], ["Se", 0.1512, 0.4796, 0.116], ["W", 0.4837, 0.3119, 0.0541], ["Se", 0.151, 0.9777, 0.9929], ["Se", 0.1503, 0.9785, 0.1154], ["W", 0.6508, 0.6454, 0.0545], ["Se", 0.3173, 0.3119, 0.9926], ["Se", 0.3146, 0.3095, 0.1138], ["W", 0.8187, 0.9787, 0.0552], ["Se", 0.4842, 0.6457, 0.9934], ["Se", 0.4831, 0.644, 0.1158], ["W", 0.6506, 0.1455, 0.0554], ["Se", 0.3183, 0.8121, 0.9937], ["Se", 0.317, 0.8121, 0.1159], ["W", 0.8171, 0.4793, 0.0546], ["Se", 0.4848, 0.1452, 0.9938], ["Se", 0.4835, 0.146, 0.116], ["W", 0.9835, 0.8117, 0.0543], ["Se", 0.6508, 0.4789, 0.9931], ["Se", 0.6498, 0.4784, 0.1157], ["W", 0.9849, 0.3123, 0.0548], ["Se", 0.6516, 0.9778, 0.9951], ["Se", 0.6509, 0.9786, 0.1164], ["O", 0.0118, 0.352, 0.7515], ["O", 0.6208, 0.4396, 0.5856], ["O", 0.6813, 0.09, 0.7053], ["O", 0.1869, 0.25, 0.6611], ["O", 0.8526, 0.5728, 0.4359], ["O", 0.0516, 0.1307, 0.4159], ["O", 0.3748, 0.0455, 0.6284], ["Ta", 0.1672, 0.9314, 0.3499], ["O", 0.9532, 0.7571, 0.5002], ["Ta", 0.9805, 0.3866, 0.819], ["Ta", 0.9147, 0.0781, 0.465], ["O", 0.1479, 0.0784, 0.3304], ["O", 0.3421, 0.5583, 0.4793], ["Hf", 0.6456, 0.9624, 0.6549], ["Ta", 0.9898, 0.8949, 0.5519], ["O", 0.8453, 0.7254, 0.7538], ["O", 0.9922, 0.0202, 0.6041], ["O", 0.4457, 0.8513, 0.63], ["Ta", 0.7775, 0.2389, 0.5561], ["O", 0.4599, 0.0576, 0.8077], ["O", 0.8121, 0.8991, 0.4542], ["O", 0.9977, 0.4842, 0.2829], ["Ta", 0.1562, 0.2375, 0.3633], ["Ta", 0.1428, 0.3988, 0.6939], ["O", 0.5323, 0.388, 0.7612], ["O", 0.6424, 0.6034, 0.8643], ["Ta", 0.9918, 0.5584, 0.6225], ["O", 0.0206, 0.8433, 0.3913], ["O", 0.5874, 0.338, 0.854], ["Ta", 0.9758, 0.6733, 0.7554], ["O", 0.363, 0.0099, 0.3181], ["Ta", 0.3152, 0.1714, 0.6571], ["Ta", 0.9583, 0.5734, 0.4891], ["O", 0.8454, 0.336, 0.8746], ["O", 0.7113, 0.0814, 0.5966], ["Hf", 0.2595, 0.5893, 0.4192], ["O", 0.6028, 0.079, 0.8961], ["O", 0.7371, 0.7325, 0.3666], ["Hf", 0.4671, 0.4864, 0.713], ["O", 0.8097, 0.7852, 0.5759], ["O", 0.3842, 0.1576, 0.4944], ["O", 0.3648, 0.7983, 0.4283], ["O", 0.585, 0.2767, 0.4117], ["O", 0.1391, 0.8882, 0.5793], ["O", 0.1395, 0.6958, 0.2094], ["O", 0.341, 0.5351, 0.6744], ["O", 0.8621, 0.3657, 0.377], ["Ta", 0.3682, 0.4829, 0.2649], ["O", 0.5966, 0.89, 0.3321], ["O", 0.34, 0.357, 0.8377], ["O", 0.8219, 0.1352, 0.4181], ["O", 0.1984, 0.7216, 0.6401], ["O", 0.8498, 0.3905, 0.5046], ["O", 0.8096, 0.9412, 0.6836], ["Ta", 0.012, 0.0726, 0.6689], ["O", 0.322, 0.2798, 0.4026], ["O", 0.4091, 0.3992, 0.2133], ["Hf", 0.8426, 0.1279, 0.7454], ["O", 0.2664, 0.3634, 0.7466], ["O", 0.4706, 0.4166, 0.507], ["O", 0.0296, 0.0357, 0.5088], ["Hf", 0.6324, 0.1948, 0.8405], ["O", 0.0292, 0.1142, 0.7494], ["O", 0.4359, 0.6235, 0.3811], ["O", 0.4557, 0.3447, 0.6685], ["Ta", 0.4897, 0.9661, 0.2992], ["O", 0.1464, 0.3914, 0.395], ["O", 0.245, 0.5332, 0.2511], ["O", 0.0306, 0.2595, 0.32], ["O", 0.088, 0.4611, 0.6417], ["O", 0.3645, 0.8909, 0.5338], ["Ta", 0.5249, 0.447, 0.8238], ["O", 0.9603, 0.2113, 0.6781], ["O", 0.7569, 0.9477, 0.7797], ["O", 0.0411, 0.6144, 0.5574], ["Hf", 0.7017, 0.7843, 0.7429], ["O", 0.8581, 0.375, 0.604], ["O", 0.3062, 0.3633, 0.315], ["O", 0.5392, 0.6318, 0.2818], ["O", 0.5505, 0.6127, 0.7749], ["O", 0.6531, 0.6405, 0.463], ["O", 0.5365, 0.7871, 0.7054], ["O", 0.2282, 0.0926, 0.7995], ["O", 0.17, 0.594, 0.3511], ["O", 0.1335, 0.8286, 0.773], ["O", 0.1345, 0.5146, 0.855], ["O", 0.8656, 0.1635, 0.5161], ["Ta", 0.4848, 0.2925, 0.5471], ["O", 0.552, 0.6269, 0.5725], ["Ta", 0.3134, 0.9984, 0.7657], ["Ta", 0.5138, 0.6071, 0.504], ["O", 0.7908, 0.2221, 0.798], ["O", 0.1229, 0.7897, 0.3045], ["Ta", 0.4008, 0.1862, 0.4279], ["O", 0.6313, 0.124, 0.3417], ["O", 0.3483, 0.8662, 0.7279], ["O", 0.1044, 0.588, 0.4562], ["O", 0.9798, 0.6043, 0.6955], ["O", 0.2027, 0.584, 0.7273], ["O", 0.3818, 0.1253, 0.7172], ["O", 0.9445, 0.5307, 0.7991], ["O", 0.2944, 0.0111, 0.4057], ["O", 0.3344, 0.2174, 0.5867], ["Ta", 0.4711, 0.8969, 0.4792], ["Ta", 0.7059, 0.2004, 0.4], ["Ta", 0.2988, 0.8807, 0.5989], ["O", 0.3635, 0.7913, 0.2798], ["O", 0.5599, 0.051, 0.2383], ["Ta", 0.1659, 0.665, 0.27], ["Ta", 0.695, 0.618, 0.6099], ["O", 0.0549, 0.2594, 0.8328], ["O", 0.8593, 0.6155, 0.6207], ["Ta", 0.583, 0.7245, 0.3433], ["Ta", 0.0215, 0.414, 0.3417], ["Ta", 0.3439, 0.7251, 0.6916], ["O", 0.5959, 0.3196, 0.2513], ["O", 0.557, 0.8074, 0.4997], ["O", 0.1406, 0.0158, 0.6811], ["O", 0.6433, 0.6298, 0.6756], ["Hf", 0.8408, 0.7401, 0.4303], ["O", 0.6039, 0.2148, 0.5452], ["Ta", 0.1752, 0.2255, 0.7948], ["O", 0.5832, 0.0673, 0.4524], ["H", 0.69, 0.3888, 0.2506], ["H", 0.576, 0.2975, 0.2858], ["H", 0.4658, 0.3592, 0.2194], ["H", 0.5831, 0.144, 0.2326], ["H", 0.1971, 0.4897, 0.8684], ["H", 0.868, 0.387, 0.9048], ["H", 0.6834, 0.5907, 0.8932], ["H", 0.6702, 0.0744, 0.9158]]}, "structure_after_r2scan": {"lattice_angstrom": [[11.424, 0.0, 0.0], [-5.712, 9.894, 0.0], [0.0, 0.0, 27.155]], "sites_fractional": [["W", 0.1063, 0.5734, 0.0544], ["Se", 0.7733, 0.2403, 0.9937], ["Se", 0.7723, 0.2399, 0.1162], ["W", 0.272, 0.906, 0.0543], ["Se", 0.9392, 0.5725, 0.9927], ["Se", 0.9398, 0.5735, 0.1161], ["W", 0.1048, 0.072, 0.0538], ["Se", 0.7726, 0.7398, 0.9927], ["Se", 0.7723, 0.7397, 0.1155], ["W", 0.2723, 0.4062, 0.054], ["Se", 0.9388, 0.0738, 0.9926], ["Se", 0.9392, 0.0726, 0.1158], ["W", 0.4388, 0.7402, 0.0534], ["Se", 0.1055, 0.4062, 0.9928], ["Se", 0.1068, 0.407, 0.1161], ["W", 0.4383, 0.2391, 0.0542], ["Se", 0.1056, 0.9056, 0.9925], ["Se", 0.1054, 0.906, 0.1159], ["W", 0.6055, 0.5733, 0.054], ["Se", 0.2721, 0.2392, 0.9924], ["Se", 0.2705, 0.238, 0.1151], ["W", 0.7727, 0.9068, 0.0541], ["Se", 0.4387, 0.5726, 0.9922], ["Se", 0.4389, 0.5749, 0.1149], ["W", 0.6052, 0.0734, 0.0544], ["Se", 0.2716, 0.7398, 0.9922], ["Se", 0.2737, 0.7399, 0.1157], ["W", 0.7727, 0.407, 0.0546], ["Se", 0.4382, 0.0727, 0.9929], ["Se", 0.4384, 0.0727, 0.116], ["W", 0.9392, 0.7393, 0.0542], ["Se", 0.6057, 0.4061, 0.9927], ["Se", 0.6051, 0.4066, 0.1156], ["W", 0.9397, 0.2401, 0.0547], ["Se", 0.6066, 0.9076, 0.9927], ["Se", 0.6051, 0.9059, 0.1155], ["O", 0.0198, 0.3742, 0.7514], ["O", 0.6418, 0.4556, 0.581], ["O", 0.6968, 0.1126, 0.706], ["O", 0.2001, 0.2661, 0.6598], ["O", 0.8762, 0.5952, 0.4323], ["O", 0.0823, 0.1584, 0.4235], ["O", 0.3896, 0.0713, 0.6239], ["Ta", 0.1918, 0.9635, 0.3557], ["O", 0.9547, 0.7603, 0.5035], ["Ta", 0.9867, 0.4094, 0.8195], ["Ta", 0.9343, 0.0977, 0.467], ["O", 0.1601, 0.1005, 0.3337], ["O", 0.3495, 0.5508, 0.4745], ["Hf", 0.6615, 0.984, 0.6563], ["Ta", 0.986, 0.8951, 0.5568], ["O", 0.8578, 0.7491, 0.7534], ["O", 0.9995, 0.0077, 0.6135], ["O", 0.4608, 0.8769, 0.6313], ["Ta", 0.7966, 0.2591, 0.557], ["O", 0.4708, 0.0808, 0.8057], ["O", 0.8294, 0.9196, 0.4525], ["O", 0.0129, 0.5073, 0.2852], ["Ta", 0.1748, 0.2625, 0.3664], ["Ta", 0.1509, 0.4243, 0.6945], ["O", 0.539, 0.4106, 0.7608], ["O", 0.66, 0.6286, 0.8602], ["Ta", 0.0054, 0.5833, 0.6203], ["O", 0.0469, 0.8719, 0.3983], ["O", 0.5919, 0.3545, 0.8535], ["Ta", 0.9895, 0.6985, 0.7528], ["O", 0.382, 0.0265, 0.3246], ["Ta", 0.3344, 0.1969, 0.6566], ["Ta", 0.9721, 0.5903, 0.4876], ["O", 0.8508, 0.3649, 0.8742], ["O", 0.7361, 0.1064, 0.5991], ["Hf", 0.2763, 0.6112, 0.4181], ["O", 0.6074, 0.0972, 0.8969], ["O", 0.756, 0.7496, 0.3655], ["Hf", 0.4805, 0.513, 0.7118], ["O", 0.7932, 0.8012, 0.5718], ["O", 0.3961, 0.1547, 0.4992], ["O", 0.378, 0.8218, 0.4286], ["O", 0.6031, 0.2948, 0.4196], ["O", 0.1484, 0.8976, 0.5791], ["O", 0.142, 0.7274, 0.2147], ["O", 0.3505, 0.5584, 0.6743], ["O", 0.8737, 0.3832, 0.3782], ["Ta", 0.3707, 0.4988, 0.2616], ["O", 0.6188, 0.906, 0.3269], ["O", 0.3493, 0.3819, 0.8378], ["O", 0.8483, 0.1612, 0.4212], ["O", 0.2136, 0.7414, 0.6392], ["O", 0.8604, 0.4064, 0.5028], ["O", 0.8236, 0.9661, 0.6878], ["Ta", 0.0322, 0.093, 0.6747], ["O", 0.3453, 0.3223, 0.4018], ["O", 0.3925, 0.403, 0.2095], ["Hf", 0.8555, 0.1484, 0.747], ["O", 0.274, 0.3848, 0.7453], ["O", 0.4879, 0.4057, 0.4943], ["O", 0.0304, 0.0381, 0.5161], ["Hf", 0.6412, 0.2128, 0.8419], ["O", 0.04, 0.1318, 0.7508], ["O", 0.4597, 0.6559, 0.3825], ["O", 0.472, 0.3718, 0.6676], ["Ta", 0.508, 0.9867, 0.3014], ["O", 0.1564, 0.412, 0.3968], ["O", 0.2576, 0.5628, 0.2497], ["O", 0.0387, 0.2739, 0.324], ["O", 0.0959, 0.4821, 0.6411], ["O", 0.38, 0.9005, 0.5344], ["Ta", 0.5355, 0.4675, 0.8238], ["O", 0.979, 0.233, 0.6794], ["O", 0.7676, 0.9698, 0.7828], ["O", 0.0614, 0.6296, 0.5557], ["Hf", 0.716, 0.8098, 0.7447], ["O", 0.8678, 0.4013, 0.6035], ["O", 0.3068, 0.3853, 0.3139], ["O", 0.545, 0.6371, 0.2817], ["O", 0.562, 0.6354, 0.7733], ["O", 0.6691, 0.6497, 0.4614], ["O", 0.5508, 0.8084, 0.7053], ["O", 0.2471, 0.1233, 0.7962], ["O", 0.1881, 0.6126, 0.3516], ["O", 0.1466, 0.8545, 0.7695], ["O", 0.1376, 0.5359, 0.8564], ["O", 0.8912, 0.1882, 0.5188], ["Ta", 0.5003, 0.3002, 0.5467], ["O", 0.5431, 0.6104, 0.5675], ["Ta", 0.3286, 0.0264, 0.7622], ["Ta", 0.5222, 0.6109, 0.4991], ["O", 0.7998, 0.2417, 0.7992], ["O", 0.1434, 0.8167, 0.3116], ["Ta", 0.4245, 0.2373, 0.4372], ["O", 0.6431, 0.1325, 0.3499], ["O", 0.3618, 0.8883, 0.7271], ["O", 0.1237, 0.6095, 0.4569], ["O", 0.9865, 0.632, 0.6912], ["O", 0.2088, 0.607, 0.7263], ["O", 0.413, 0.1526, 0.7138], ["O", 0.9571, 0.5543, 0.7958], ["O", 0.3198, 0.0674, 0.4087], ["O", 0.3522, 0.2493, 0.5865], ["Ta", 0.488, 0.9104, 0.4801], ["Ta", 0.7238, 0.22, 0.4055], ["Ta", 0.3112, 0.9013, 0.5974], ["O", 0.3773, 0.815, 0.2805], ["O", 0.5784, 0.0836, 0.2432], ["Ta", 0.1783, 0.6911, 0.2728], ["Ta", 0.7019, 0.632, 0.6061], ["O", 0.0625, 0.2822, 0.8318], ["O", 0.8817, 0.6573, 0.6116], ["Ta", 0.6016, 0.7406, 0.3408], ["Ta", 0.0333, 0.4311, 0.343], ["Ta", 0.3573, 0.7484, 0.6908], ["O", 0.5921, 0.3326, 0.2446], ["O", 0.5607, 0.8042, 0.4977], ["O", 0.1682, 0.0438, 0.6876], ["O", 0.6542, 0.6491, 0.6717], ["Hf", 0.8575, 0.7598, 0.4294], ["O", 0.6192, 0.2235, 0.5473], ["Ta", 0.1905, 0.254, 0.7958], ["O", 0.6139, 0.0816, 0.4584], ["H", 0.6846, 0.392, 0.2341], ["H", 0.5959, 0.335, 0.2802], ["H", 0.4517, 0.3651, 0.2135], ["H", 0.5769, 0.1663, 0.2352], ["H", 0.2003, 0.5171, 0.8734], ["H", 0.8735, 0.4205, 0.9033], ["H", 0.6922, 0.6242, 0.8925], ["H", 0.6396, 0.042, 0.9118]]}, "definitions": "The barrier for holes is the channel's valence edge less the insulator's, and that for electrons is the insulator's conduction edge less the channel's. By our own rule, the glass's valence edge passes over one filled level for every 20 anions, which in oxides usually puts it 0.2 to 0.7 eV under the highest, and with nitrogen can put it further. Its conduction edge passes over up to as many empty levels that are spread over fewer than ten atoms.", "run_times": ["r²SCAN and HSE06 on the channel in our DFT code, 2 runs (3 to 12 atoms): 24 to 45 s each on 16 vCPUs (AMD EPYC, Intel Xeon).", "melt, quench and vibrations of the glass with PET-MAD, 6 runs (102 atoms): 1,448 to 2,273 s each on 4 vCPUs (AMD EPYC).", "r²SCAN relaxation of the glass in our DFT code, 6 runs (102 atoms): 154 to 651 s each on 16 vCPUs (AMD EPYC, Intel Xeon).", "levels of the glass in our DFT code, once with HSE06 and twice with dielectric-dependent PBE0, 6 runs (102 atoms): 283 to 591 s each on 16 vCPUs (AMD EPYC, Intel Xeon).", "melt and quench of the film with PET-MAD, 16 runs (131 atoms): 1,069 to 2,166 s each on 4 vCPUs (AMD EPYC, Intel Xeon).", "relaxation of the sheet on the film with PET-MAD and D3, 16 runs (167 atoms): 312 to 773 s each on 4 vCPUs (AMD EPYC, Intel Xeon).", "r²SCAN+rVV10 relaxation of the stack in our DFT code, 16 runs (167 atoms): 87 to 355 s each on 16 vCPUs (AMD EPYC, Intel Xeon)."]}